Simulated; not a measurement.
{"formula": "AcGaIrO6", "space_group": "P312", "property": "phonon spectrum", "method": {"name": "harmonic phonons by finite displacements in r²SCAN", "program": "Our DFT code for the forces and phonopy 4.13 for the interpolation, with our own scripts for the force constants and sums", "known_error": "In our tests of r²SCAN, 11 of 136 crystals with a measured structure had an imaginary mode, and in 7 crystals whose lowest mode was at 20i to 73i cm⁻¹, VASP's lay within 9 cm⁻¹ of it."}, "notes": ["The force constants are from frozen waves at 6 distinct wavevectors, on a superlattice that is at least 10 Å across.", "Its magnetic state has less symmetry than its space group, as has any distortion that comes with it, which can split modes, and where it makes two kinds of one named point, the softer is listed.", "The LO–TO splitting is from Born charges and ε∞ found by perturbation theory in our DFT code with PBEsol+U, on the crystal as relaxed in PBEsol+U, with a U of 2.5 eV on Ir, so the longitudinal modes and the highest frequency are less sure than the rest.", "The zone's boundary is listed only where a wave doubles the cell.", "The dispersion's lines are in the reciprocal axes of the conventional cell, and run from Γ up to the wave that doubles the primitive cell. A point with * is interpolated, which is least sure for the lowest branches, and can make a real mode imaginary. At ζ = 0 the longitudinal modes have their shift for that direction. The moments make some equivalent directions unlike. Each line is only one of those, and its indices don't say which.", "A negative frequency is an imaginary one.", "The vibrations are calculated without spin–orbit coupling, which can shift them with such heavy atoms.", "The remaining notes are on the crystal's structure and ground state.", "The magnetic orders were compared without spin–orbit coupling, which is strong on Ir, and can change which is lowest.", "r²SCAN can choose the wrong magnetic order, or give one to a crystal that really has none."], "caution": "Some of these results are doubtful; see the notes after them.", "values": {"has_imaginary_modes": true, "most_imaginary_frequency_cm-1": -16, "most_imaginary_at": "L", "highest_frequency_cm-1": 736, "optical_frequencies_at_gamma_cm-1": [93, 94, 98, 138, 204, 207, 246, 259, 261, 284, 289, 308, 395, 397, 447, 472, 477, 559, 563, 585, 604, 620, 622, 736], "frequencies_at_zone_boundary_cm-1": {"L": [-16, 69, 76, 88, 108, 136, 165, 200, 200, 236, 250, 258, 262, 303, 335, 394, 419, 447, 484, 516, 564, 581, 581, 614, 630, 670, 715], "M": [42, 50, 78, 89, 101, 135, 166, 199, 213, 239, 240, 256, 284, 292, 332, 404, 408, 445, 478, 526, 559, 584, 598, 606, 610, 683, 708], "A": [69, 69, 72, 72, 101, 138, 147, 184, 187, 258, 259, 274, 280, 294, 298, 397, 398, 477, 479, 482, 578, 582, 582, 597, 600, 718, 720]}, "dispersion_cm-1": {"(ζ, 0, 0)": {"ζ = 0": [0, 0, 0, 94, 98, 108, 138, 204, 207, 246, 260, 278, 287, 298, 308, 396, 402, 447, 475, 534, 560, 574, 585, 604, 621, 654, 736], "ζ = 1/24*": [-2, 12, 18, 93, 98, 108, 138, 204, 207, 247, 260, 278, 287, 298, 308, 396, 403, 447, 476, 533, 560, 574, 586, 604, 621, 655, 735], "ζ = 1/4*": [33, 58, 73, 80, 93, 121, 142, 197, 209, 248, 260, 261, 291, 294, 318, 399, 407, 447, 478, 530, 559, 577, 600, 601, 616, 665, 729], "ζ = 1/2": [42, 50, 77, 89, 101, 135, 166, 200, 212, 240, 241, 257, 281, 296, 331, 406, 409, 447, 479, 529, 558, 582, 598, 610, 611, 683, 716]}, "(ζ, ζ, 0)": {"ζ = 0": [0, 0, 0, 94, 98, 108, 138, 204, 208, 246, 259, 278, 285, 300, 308, 395, 403, 447, 473, 534, 562, 573, 585, 604, 620, 656, 736], "ζ = 1/3*": [56, 62, 88, 95, 109, 115, 175, 191, 212, 227, 259, 264, 278, 284, 334, 407, 413, 446, 477, 524, 563, 582, 584, 595, 660, 662, 711], "ζ = 1/2": [42, 50, 77, 89, 101, 135, 166, 200, 212, 240, 241, 257, 281, 296, 331, 406, 409, 447, 479, 529, 558, 582, 598, 610, 611, 683, 716]}, "(0, 0, ζ)": {"ζ = 0": [0, 0, 0, 94, 94, 122, 150, 204, 207, 256, 259, 261, 284, 289, 308, 395, 397, 471, 473, 477, 559, 563, 585, 619, 622, 681, 736], "ζ = 1/4*": [39, 40, 70, 88, 89, 129, 151, 192, 199, 257, 260, 261, 289, 294, 300, 396, 397, 474, 475, 480, 565, 570, 583, 610, 615, 695, 733], "ζ = 1/2": [69, 69, 72, 72, 101, 138, 147, 184, 187, 258, 259, 274, 280, 294, 298, 397, 398, 477, 479, 482, 578, 582, 582, 597, 600, 718, 720]}}, "density_of_states": {"bin_width_cm-1": 40, "percent_of_modes": [1, 10, 8, 6, 5, 5, 11, 6, 3, 2, 5, 6, 4, 2, 11, 7, 3, 3, 1], "percent_imaginary": "<0.1"}, "mean_frequency_cm-1": null, "zero_point_energy_meV_per_atom": null, "vibrational_entropy_J_per_K_mol_atoms": null, "isochoric_heat_capacity_J_per_K_mol_atoms": null}, "structure": {"cell": {"a": 5.181, "c": 5.366}, "sites": [["Ga", "1a", 0, 0, 0], ["Ac", "1d", "1/3", "2/3", 0.5], ["Ir", "1e", "2/3", "1/3", 0], ["O", "6l", 0.3412, 0.0471, 0.7982]], "relaxed_in": "r²SCAN", "starting_structure": "a calculated one from the Alexandria database"}, "ground_state": {"method": "r²SCAN", "program": "our DFT code", "energy_above_hull_meV_per_atom": 0, "magnetic_order": "antiferromagnetic", "kind_of_order_is_decided_in_this_method": false}, "notes_on_the_results": {"notes": ["There are imaginary modes at 2 of the 6 wavevectors that were calculated. The lowest calculated mode is 16i cm⁻¹ at L. It has 57% of its kinetic energy on Ac, 18% on Ir and 17% on O, and moves the atoms mostly perpendicular to c. O moves furthest. So the crystal would probably distort at 0 K, unless zero-point motion prevents it. Heat can make such a structure stable, which harmonic phonons can't show.", "The optical frequencies at Γ are without the shift of the longitudinal modes, which takes none above the highest.", "The sums over the modes don't count as values, since they need every mode to be real. With every imaginary mode taken as a real one of the same size, the sums over the zone give a mean frequency of 345 cm⁻¹, a zero-point energy of 64.2 meV per atom, and at 298 K an entropy of 21.8 and a heat capacity of 19.2 J/(K·mol of atoms). The lowest gap in the spectrum runs from 343 to 394 cm⁻¹.", "The forces are those of its calculated antiferromagnetic order at 0 K.", "The remaining notes are on the crystal's structure and ground state.", "The magnetic order is undecided, since the states that were compared may fill their orbitals differently.", "Without a U, the gap in r²SCAN of a compound with moments on an open d shell can be several times too narrow."]}, "run_times": {"this_property": ["Our DFT code, r²SCAN single point, 128 runs (spin-polarised): from 65 s (18 atoms, 240 k-points) to 14 min (36 atoms, 120 k-points) on 16 vCPUs, summing to 9.1 h.", "Our DFT code, PBEsol+U single point, 12 runs (18 atoms, spin-polarised): from 31 s (24 k-points, light settings) to 2.4 min (36 k-points) on 4 vCPUs (Intel Xeon), summing to 15 min.", "Our DFT code, PBEsol+U single point, 2 runs (18 atoms, spin-polarised): 30 s (192 k-points) and 63 s (150 k-points) on 16 vCPUs.", "Our DFT code, PBEsol+U search for the lowest filling of the orbitals, 2 runs (18 atoms, 12 k-points, spin-polarised, light settings): 15 to 26 s each on 4 vCPUs (Intel Xeon).", "Our DFT code, PBEsol+U relaxation (18 atoms, 72 k-points, spin-polarised, 6 steps): 2.5 min on 16 vCPUs (Intel Xeon).", "Our DFT code, PBEsol+U single point with band energies, 3 runs (18 atoms, 150 k-points, spin-polarised): from 37 s (bands at 31 k-points) to 3.3 min (bands at 176 k-points) on 16 vCPUs, summing to 4.9 min.", "Our DFT code, PBEsol+U DFPT permittivity and Born charges with their ground state (18 atoms, 150 k-points, 600-point k-mesh for the field's response in a reduced basis, spin-polarised): 14 min on 32 vCPUs (Intel Xeon).", "phonopy, phonon spectrum and thermal properties from given force constants (9 atoms): 4 s on 4 vCPUs (AMD EPYC).", "phonopy, phonon density of states from given force constants (9 atoms): 3 s on 4 vCPUs (AMD EPYC).", "phonopy, phonon dispersion from given force constants (9 atoms): 2 s on 4 vCPUs (AMD EPYC).", "Together these used 156 vCPU-hours."]}}